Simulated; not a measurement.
{"material": "TiN on AlGaN₂(10-10)", "family": "contacts to nitride semiconductors", "design": {"semiconductor": "AlGaN2", "face": "(10-10)", "contact": "TiN"}, "name": "TiN on AlGaN₂(10-10)", "semiconductor": "AlGaN2", "semiconductor_face": "(10-10)", "contact": "TiN", "contact_structure": "rock salt", "contact_space_group": "Fm-3m", "spin": "none, so any magnetic order is left out", "terminating_element": null, "segregated_element": null, "method": "Periodic cells of alternating semiconductor and contact, each with two interfaces and its own orientation of the contact, which takes the strain. The learned potential PET-MAD chose each cell's endings and arrangement. Our DFT code then relaxed all but the semiconductor's middle in r²SCAN (PAW, 480 eV). A barrier joins r²SCAN's Fermi level to the bulk's HSE06 band edges through the electrostatic potential in that middle, with spin–orbit coupling in the valence edge. It is the named face's, and the interface energy is the mean of that face's and the opposite one's. The interface energy is against the bulk semiconductor and the strained contact, whose strain energy is the learned potential's, at the chemical potentials given, which are in the middle of any range that is left free, and against the pure element for any added atoms. That with no reservoir has each cell at the potentials that favour it least, of those that the two crystals allow with the difference between the two mixed elements held as given. A relaxation has settled once its forces are under 0.12 eV/Å and the next step promises under 0.03 eV, or once they are under 0.35 eV/Å and two steps have gained under 0.03 eV.", "check_against_measurements": {"summary": "This method failed its comparison with measurements on such contacts. Against published electron barriers of 13 contacts on GaN and AlN, it was 1.16 eV off (root mean square), though studies of n-type and p-type layers differ by more than that among themselves. Within one study, the difference between two contacts was 1.00 eV off, which is worse than the 0.42 eV of predicting none. AlGaN₂, BN, most compounds and interface energies are unchecked. That comparison came before the search was made to favour stoichiometric faces, and a rerun of most of its cases was still worse than predicting none. The calculated gaps of GaN and AlN are 3.15 and 5.61 eV, against a measured 3.43 (Liu et al., MRS Proceedings) and 6.02 (Physical Review B 82, 075208, 2010). So these values are this method's, and aren't known to be a real contact's.", "properties": {}}, "notes": ["with one cell, the barrier is that of the arrangement found, and another search could give a different one", "this face is nonpolar, but the ordered crystal's two sides differ, so the barrier is one side's, and is rough, as the potential's slope in the semiconductor's middle is followed in a straight line to the face", "every interface is clean and at 0 K; the search lets the outer 3 to 4 Å of each crystal mix, which for a reactive metal can take up most or all of the contact, as that may be only 11 Å thick", "the search is short and can miss the lowest arrangement, and the barriers have no image lowering or band bending", "the k-mesh is shifted to leave out the zone's centre, so states at a band's very edge aren't sampled; a negative barrier means that the Fermi level lies in the band, and its size is rough", "VASP supplied the band edges' small steps from the k-mesh to the true extrema, and the spin–orbit shift", "the two mixed elements' chemical potentials differ as the energies of formation of AlN and GaN do, or as nearly as the contact allows", "AlGaN₂ is an ordered crystal, which stands for the alloy with equal parts"], "electron_barrier_eV": 1.09, "hole_barrier_eV": 3.09, "hse06_band_gap_eV": 4.18, "interface_energy_J_per_m2": 1.93, "interface_energy_with_no_reservoir_J_per_m2": 2.26, "values_are": "means over the cells", "cells_without_a_result": 0, "barrier_standard_error_eV": 0.27, "barrier_standard_error_is": "from the 0.27 eV by which such a contact's cells usually scatter", "chemical_potentials_against_the_elements_eV": {"Al": -2.6, "Ga": -0.65, "N": -0.65, "Ti": -3.26}, "cells": [{"contact_face": "(111)", "contact_strains_percent": [5.1, -1.7], "area_angstrom2": 32.1, "formula": "Al19Ga20N63Ti22", "electron_barrier_eV": 1.09, "hole_barrier_eV": 3.09, "interface_energy_J_per_m2": 1.93, "rough_electron_barrier_at_the_opposite_face_eV": 1.97, "k_mesh": [6, 6, 1], "largest_force_eV_per_angstrom": 0.095, "relaxation_settled": true, "thickest_mixed_layer_angstrom": 0.0, "contact_atoms": 46, "contact_atoms_over_3.6_angstrom_from_the_semiconductors": 30, "structure_from_the_learned_potential": {"lattice_angstrom": [[3.145, 5.098, 0.0], [-3.145, 5.098, 0.0], [-1.569, 2.43, 41.337]], "species": ["Ti", "Ti", "Ti", "Ti", "N", "N", "N", "N", "Ti", "Ti", "N", "Ga", "Ga", "N", "N", "Al", "Al", "N", "N", "N", "Ga", "N", "Ga", "Al", "Al", "N", "N", "N", "N", "Ga", "Ga", "Al", "N", "Al", "N", "Ga", "N", "Ga", "N", "Al", "N", "Al", "N", "Ga", "N", "Ga", "N", "Al", "N", "Al", "N", "Ga", "N", "Ga", "N", "Al", "N", "Al", "N", "Ga", "N", "Ga", "N", "Al", "N", "Al", "N", "Ga", "N", "Ga", "N", "Al", "Al", "N", "N", "N", "N", "Ga", "Ga", "Al", "Al", "N", "N", "N", "N", "Ga", "Ga", "Al", "N", "N", "N", "N", "Ti", "Ti", "Ti", "Ti", "N", "N", "N", "N", "Ti", "Ti", "Ti", "Ti", "N", "N", "N", "N", "Ti", "Ti", "Ti", "Ti", "N", "N", "N", "N", "Ti", "Ti", "Ti", "Ti", "N", "N", "N", "N"], "cartesian_positions_angstrom": [[0.05, 0.47, -17.015], [-0.057, 5.568, -17.013], [1.569, 3.003, -16.916], [-1.576, 3.069, -15.819], [-1.574, 6.332, -15.894], [1.571, 6.292, -15.871], [0.176, 3.976, -15.768], [-0.183, 9.074, -15.77], [1.572, 4.919, -14.555], [-1.572, 5.361, -14.15], [-1.575, 3.282, -13.919], [0.124, 2.604, -13.158], [-0.128, 7.702, -13.155], [0.058, 5.668, -13.182], [-0.058, 0.572, -13.183], [-0.013, 10.195, -11.344], [0.014, 5.096, -11.343], [0.008, 3.205, -11.331], [-0.01, 8.303, -11.329], [-1.573, 5.674, -10.459], [1.572, 7.638, -10.446], [1.572, 5.677, -10.442], [-1.574, 7.636, -10.415], [-1.572, 5.1, -8.626], [1.573, 5.103, -8.616], [-1.573, 3.206, -8.631], [1.572, 3.208, -8.615], [0.002, 0.58, -7.722], [-0.002, 5.678, -7.722], [-0.003, 2.545, -7.712], [0.002, 7.642, -7.712], [-0.0, 5.107, -5.898], [-0.001, 3.212, -5.903], [0.001, 0.009, -5.898], [0.0, 8.309, -5.903], [-1.573, 2.55, -4.994], [1.573, 5.681, -4.994], [1.573, 2.55, -4.994], [-1.573, 5.681, -4.994], [1.573, 5.109, -3.178], [1.573, 3.217, -3.178], [-1.573, 5.109, -3.178], [-1.573, 3.217, -3.178], [0.0, 2.55, -2.27], [0.0, 0.584, -2.27], [0.0, 7.647, -2.27], [0.0, 5.681, -2.27], [0.0, 0.012, -0.454], [0.0, 8.314, -0.454], [0.0, 5.109, -0.454], [0.0, 3.217, -0.454], [1.573, 2.55, 0.454], [-1.573, 5.681, 0.454], [-1.573, 2.55, 0.454], [1.573, 5.681, 0.454], [-1.573, 5.109, 2.27], [-1.573, 3.217, 2.27], [1.573, 5.109, 2.27], [1.573, 3.217, 2.27], [0.0, 7.647, 3.178], [0.0, 5.681, 3.178], [0.0, 2.55, 3.178], [0.0, 0.584, 3.178], [0.0, 5.109, 4.994], [0.0, 3.217, 4.994], [0.0, 0.012, 4.994], [0.0, 8.314, 4.994], [-1.572, 2.554, 5.913], [1.572, 5.687, 5.883], [1.573, 2.556, 5.915], [-1.573, 5.689, 5.881], [1.573, 5.115, 7.689], [-1.572, 5.125, 7.686], [-1.572, 3.226, 7.746], [1.573, 3.218, 7.752], [-0.003, 0.598, 8.556], [0.004, 5.695, 8.556], [0.008, 7.652, 8.664], [-0.006, 2.555, 8.664], [-3.105, 5.137, 10.356], [-0.037, 5.136, 10.357], [0.007, 8.339, 10.541], [-0.005, 3.241, 10.541], [1.574, 5.738, 11.138], [-1.572, 5.703, 11.16], [-1.572, 7.525, 11.318], [1.574, 7.703, 11.496], [1.577, 4.86, 12.692], [1.578, 3.06, 13.387], [-1.568, 2.943, 13.56], [-0.109, 0.378, 13.699], [0.117, 5.475, 13.699], [-1.57, 6.3, 14.271], [-0.097, 3.753, 14.619], [0.107, 8.844, 14.614], [1.579, 6.35, 14.847], [-1.569, 4.666, 15.854], [0.038, 2.104, 15.901], [-0.032, 7.202, 15.9], [1.574, 4.636, 15.971], [1.574, 2.939, 17.089], [-0.023, 5.495, 17.136], [0.025, 0.396, 17.139], [-1.573, 2.956, 17.161], [-0.004, 8.872, 18.322], [1.576, 6.323, 18.326], [-1.57, 6.329, 18.324], [0.009, 3.775, 18.322], [-0.001, 2.057, 19.529], [-1.574, 4.603, 19.526], [1.576, 4.612, 19.537], [0.002, 7.155, 19.528], [1.585, 2.889, 20.739], [0.0, 5.447, 20.732], [0.005, 0.34, 20.745], [-1.58, 2.889, 20.738], [1.607, 6.263, 21.978], [-0.001, 8.852, 21.975], [0.0, 3.731, 21.913], [-1.608, 6.263, 21.98], [0.003, 2.018, 23.153], [-1.522, 4.571, 23.14], [1.523, 4.57, 23.14], [0.0, 7.12, 23.125]]}, "structure_relaxed_in_r2scan": {"lattice_angstrom": [[3.145, 5.098, 0.0], [-3.145, 5.098, 0.0], [-1.572, 2.282, 41.301]], "species": ["Ti", "Ti", "Ti", "Ti", "N", "N", "N", "N", "Ti", "Ti", "N", "Ga", "Ga", "N", "N", "Al", "Al", "N", "N", "N", "Ga", "N", "Ga", "Al", "Al", "N", "N", "N", "N", "Ga", "Ga", "Al", "N", "Al", "N", "Ga", "N", "Ga", "N", "Al", "N", "Al", "N", "Ga", "N", "Ga", "N", "Al", "N", "Al", "N", "Ga", "N", "Ga", "N", "Al", "N", "Al", "N", "Ga", "N", "Ga", "N", "Al", "N", "Al", "N", "Ga", "N", "Ga", "N", "Al", "Al", "N", "N", "N", "N", "Ga", "Ga", "Al", "Al", "N", "N", "N", "N", "Ga", "Ga", "Al", "N", "N", "N", "N", "Ti", "Ti", "Ti", "Ti", "N", "N", "N", "N", "Ti", "Ti", "Ti", "Ti", "N", "N", "N", "N", "Ti", "Ti", "Ti", "Ti", "N", "N", "N", "N", "Ti", "Ti", "Ti", "Ti", "N", "N", "N", "N"], "cartesian_positions_angstrom": [[0.062, 0.535, -16.945], [-0.061, 5.632, -16.947], [1.572, 3.066, -16.886], [-1.572, 3.106, -15.9], [-1.573, 6.408, -15.823], [1.57, 6.339, -15.822], [0.166, 4.055, -15.681], [-0.166, 9.15, -15.684], [1.571, 4.993, -14.519], [-1.572, 5.315, -14.17], [-1.573, 3.276, -13.932], [0.126, 2.611, -13.173], [-0.127, 7.709, -13.173], [0.034, 5.689, -13.162], [-0.033, 0.591, -13.163], [-0.011, 10.203, -11.344], [0.011, 5.106, -11.344], [0.009, 3.216, -11.323], [-0.009, 8.313, -11.323], [-1.573, 5.682, -10.442], [1.573, 7.646, -10.452], [1.573, 5.687, -10.432], [-1.573, 7.644, -10.42], [-1.573, 5.103, -8.627], [1.573, 5.108, -8.621], [-1.573, 3.21, -8.623], [1.573, 3.213, -8.607], [0.001, 0.584, -7.715], [-0.001, 5.682, -7.715], [-0.002, 2.547, -7.715], [0.002, 7.644, -7.715], [-0.0, 5.106, -5.903], [-0.001, 3.212, -5.896], [0.0, 0.009, -5.903], [0.001, 8.31, -5.896], [-1.573, 2.55, -4.994], [1.573, 5.681, -4.994], [1.573, 2.55, -4.994], [-1.573, 5.681, -4.994], [1.573, 5.109, -3.178], [1.573, 3.217, -3.178], [-1.573, 5.109, -3.178], [-1.573, 3.217, -3.178], [0.0, 2.55, -2.27], [0.0, 0.584, -2.27], [0.0, 7.647, -2.27], [0.0, 5.681, -2.27], [0.0, 0.012, -0.454], [0.0, 8.314, -0.454], [0.0, 5.109, -0.454], [0.0, 3.217, -0.454], [1.573, 2.55, 0.454], [-1.573, 5.681, 0.454], [-1.573, 2.55, 0.454], [1.573, 5.681, 0.454], [-1.573, 5.109, 2.27], [-1.573, 3.217, 2.27], [1.573, 5.109, 2.27], [1.573, 3.217, 2.27], [0.0, 7.647, 3.178], [0.0, 5.681, 3.178], [0.0, 2.55, 3.178], [0.0, 0.584, 3.178], [0.0, 5.109, 4.994], [0.0, 3.217, 4.994], [0.0, 0.012, 4.994], [0.0, 8.314, 4.994], [-1.573, 2.552, 5.897], [1.573, 5.687, 5.898], [1.573, 2.563, 5.916], [-1.573, 5.699, 5.884], [1.573, 5.125, 7.708], [-1.572, 5.136, 7.682], [-1.572, 3.239, 7.713], [1.573, 3.23, 7.761], [0.011, 0.614, 8.582], [-0.01, 5.712, 8.582], [0.029, 7.671, 8.65], [-0.028, 2.574, 8.65], [-3.114, 5.147, 10.381], [-0.03, 5.147, 10.381], [0.079, 8.353, 10.5], [-0.076, 3.255, 10.5], [1.574, 5.687, 11.171], [-1.572, 5.789, 11.259], [-1.571, 7.714, 11.211], [1.574, 7.64, 11.619], [1.573, 4.769, 12.764], [1.574, 2.913, 13.207], [-1.571, 2.824, 13.585], [-0.114, 0.226, 13.707], [0.115, 5.325, 13.707], [-1.572, 6.045, 13.243], [-0.141, 3.645, 14.768], [0.142, 8.744, 14.767], [1.57, 6.255, 14.944], [-1.573, 4.462, 15.984], [-0.046, 1.988, 16.013], [0.048, 7.085, 16.015], [1.575, 4.484, 15.979], [1.574, 2.774, 17.089], [-0.061, 5.338, 17.146], [0.063, 0.244, 17.152], [-1.571, 2.801, 17.284], [-0.013, 8.752, 18.393], [1.573, 6.19, 18.4], [-1.574, 6.211, 18.386], [0.012, 3.658, 18.395], [0.012, 1.957, 19.605], [-1.579, 4.504, 19.6], [1.578, 4.505, 19.574], [-0.012, 7.049, 19.616], [1.579, 2.798, 20.798], [0.0, 5.347, 20.79], [-0.002, 0.245, 20.796], [-1.58, 2.79, 20.793], [1.6, 6.185, 22.031], [0.003, 8.76, 22.026], [-0.008, 3.648, 21.944], [-1.604, 6.18, 22.018], [0.0, 1.925, 23.221], [-1.537, 4.494, 23.202], [1.531, 4.495, 23.198], [-0.002, 7.035, 23.176]]}}], "notes_on_the_results": {"notes": ["the search could add or remove atoms at the chemical potentials given, as if from a reservoir, and the interface energy includes what that gained; had the two crystals been their only source, with pure elements left over or the alloy's proportions shifted, the same cells would give 2.26 J/m², or less if those elements reacted in turn"]}, "run_times": ["structure search with the learned potential PET-MAD, 2 runs (112 to 124 atoms): 484 to 650 s each on 16 vCPUs (AMD EPYC).", "r²SCAN relaxation in our DFT code (124 atoms): 495 s on 16 vCPUs (AMD EPYC).", "r²SCAN single point in our DFT code (124 atoms): 702 s on 16 vCPUs (AMD EPYC)."]}